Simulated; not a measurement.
{"formula": "Th2Cd3Sn3", "space_group": "Pmmm", "property": "Mössbauer parameters", "of": {"nucleus": "119Sn"}, "method": {"name": "r²SCAN", "program": "dft", "known_error": "In our tests its isomer shifts missed 27 measured ones by 0.12 mm/s on average, and its splittings were typically a quarter off, and too large for tin(II)."}, "notes": ["The parameters are for atoms at rest. Velocities are for the γ ray of 23.87 keV. The splitting has the sign of eQVzz, for the excited level's tabulated quadrupole moment Q of −132 mb (Stone, IAEA, INDC(NDS)-0833, 2021). A site's number counts its element's sites in the structure's order.", "The isomer shift is against CaSnO₃ or SnO₂, from the density at the nucleus by a straight line that is fitted to the measured shifts of 27 sites. How well it ranks similar crystals hasn't been tested.", "Spin–orbit coupling is left out, which can move the gradients at and beside Th and Sn. In our tests it moved some heavy elements' by next to nothing, and Bi's in Bi₂Se₃ by over half."], "values": {"sites": {"Sn1": {"isomer_shift_mm_per_s": 2.19, "quadrupole_splitting_mm_per_s": -2.14, "Vzz_1e21_V_per_m2": 25.8, "asymmetry": 0.03, "Vzz_axis": "along b"}, "Sn2": {"isomer_shift_mm_per_s": 2.28, "quadrupole_splitting_mm_per_s": -2.41, "Vzz_1e21_V_per_m2": 28.5, "asymmetry": 0.35, "Vzz_axis": "along b"}, "Sn3": {"isomer_shift_mm_per_s": 2.26, "quadrupole_splitting_mm_per_s": -1.85, "Vzz_1e21_V_per_m2": 21.9, "asymmetry": 0.32, "Vzz_axis": "along a"}}, "mean_isomer_shift_mm_per_s": 2.25}, "structure": {"cell": {"a": 4.698, "b": 4.851, "c": 9.131}, "sites": [["Th", "2q", 0, 0, 0.2567], ["Cd", "1e", 0, 0.5, 0], ["Cd", "2t", 0.5, 0.5, 0.2374], ["Sn", "1b", 0.5, 0, 0], ["Sn", "1d", 0.5, 0, 0.5], ["Sn", "1g", 0, 0.5, 0.5]], "relaxed_in": "r²SCAN", "starting_structure": "a calculated one from the Alexandria database"}, "ground_state": {"method": "r²SCAN", "program": "dft", "energy_above_hull_meV_per_atom": 29, "magnetic_order": "none"}, "notes_on_the_results": {"notes": ["By Löwdin's projections, Sn1's valence shell holds 1.55 s and 3.23 p electrons, of which the p orbital along the axis of Vzz holds 0.98 electrons, and the two across it 1.12 each on average; Sn2's valence shell holds 1.47 s and 2.81 p electrons, of which the p orbital along the axis of Vzz holds 0.77 electrons, and the two across it 1.02 each on average; Sn3's valence shell holds 1.50 s and 2.81 p electrons, of which the p orbital along the axis of Vzz holds 0.82 electrons, and the two across it 1.00 each on average. These counts move charge from anions to cations, so they compare only between sites with like neighbours, and to about 0.03 electron. In our tests such counts followed large changes of a gradient, but not always those of about 10%. In a few test crystals an s electron was worth about +3.6 mm/s of shift, and a p electron −0.4."]}, "run_times": {"this_property": ["r²SCAN single point with electric field gradients, 2 runs (8 atoms): 15 s (900 k-points) and 43 s (1,960 k-points) on 16 vCPUs (Intel Xeon).", "r²SCAN single point (8 atoms, 450 k-points): 50 s on 4 vCPUs (Intel Xeon).", "Together these used 19 vCPU-minutes."]}}